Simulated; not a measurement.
{"material": "amorphous Al₃₈Nb₁₁Te₅₁ oxide", "nominal_atomic_percent": {"Al": 13.26, "Nb": 3.84, "O": 65.1, "Te": 17.8}, "how_its_cells_were_made": "The learned potential PET-MAD-S 1.6 cooled 6 melts of about 101 atoms (starting temperature 3100 to 3400 K) at 68 to 76 K/ps, with its pressure corrected to DFT's, to 45% of their starting temperature, and then to 300 K in a few ps. VASP, in r²SCAN+rVV10 without spin, then relaxed each glass's atoms and volume at 0 K. Springs kept the hot anions from pairing. So fast a quench leaves more disorder than a real glass has, and the composition may really crystallise or unmix.", "cell": "Number 5 of 6. One cell's values scatter about the glass's.", "atoms_in_the_cell": {"Al": 13, "Nb": 3, "O": 63, "Te": 18}, "structure": {"method": "A learned potential's quench, last relaxed in r²SCAN+rVV10 by our DFT code.", "cubic_cell_side_angstrom": 11.287, "positions_angstrom": {"Al": [[7.08, 7.53, 6.92], [6.88, 1.1, 7.43], [1.57, 3.59, 4.67], [0.81, 8.96, 7.14], [0.89, 3.34, 10.74], [5.16, 0.47, 9.95], [5.33, 4.78, 7.32], [4.68, 5.1, 4.54], [11.19, 10.83, 2.84], [6.09, 5.7, 9.65], [8.95, 2.98, 0.61], [9.08, 2.19, 3.26], [6.42, 2.95, 10.06]], "Nb": [[6.62, 5.33, 1.58], [9.64, 10.82, 8.81], [1.46, 8.33, 10.41]], "O": [[7.55, 2.85, 3.92], [7.8, 6.62, 2.5], [11.19, 8.2, 0.31], [5.69, 4.68, 3.02], [7.77, 2.45, 6.75], [10.18, 1.16, 9.47], [0.61, 8.24, 8.79], [9.32, 9.5, 10.2], [1.43, 10.26, 10.79], [8.19, 11.27, 7.81], [3.87, 6.46, 3.65], [4.36, 1.18, 3.25], [1.66, 6.27, 10.17], [0.64, 11.06, 4.61], [7.49, 6.56, 10.35], [10.04, 0.72, 3.64], [3.93, 3.63, 7.69], [8.15, 2.77, 10.32], [3.55, 1.11, 9.57], [1.15, 4.35, 0.95], [5.92, 1.52, 0.03], [8.51, 7.8, 7.96], [6.0, 8.29, 3.64], [10.19, 3.07, 2.09], [0.64, 4.76, 3.65], [2.86, 7.63, 0.59], [6.09, 6.42, 7.87], [10.82, 9.09, 3.08], [1.02, 2.19, 5.7], [2.38, 9.09, 4.15], [10.32, 3.59, 10.85], [2.11, 10.17, 6.76], [5.75, 0.5, 6.28], [2.64, 3.53, 10.15], [8.24, 1.64, 1.67], [1.48, 4.78, 6.02], [6.08, 1.59, 8.9], [1.84, 7.5, 6.49], [6.23, 4.17, 8.76], [1.51, 11.07, 2.15], [9.9, 6.77, 4.05], [5.57, 10.26, 8.98], [3.2, 8.78, 9.45], [1.76, 2.39, 3.22], [5.35, 6.88, 1.27], [3.45, 3.8, 4.35], [10.94, 10.32, 7.67], [4.6, 10.47, 0.01], [7.5, 10.41, 0.66], [8.19, 4.39, 1.3], [10.97, 8.62, 5.77], [10.29, 10.82, 1.24], [0.45, 3.42, 8.94], [9.88, 2.85, 4.85], [0.9, 1.65, 0.03], [9.23, 5.14, 8.57], [5.95, 4.47, 11.2], [7.51, 6.71, 5.39], [4.39, 6.22, 9.84], [5.97, 4.31, 5.69], [4.11, 5.75, 6.23], [6.69, 9.12, 6.29], [7.28, 10.88, 4.03]], "Te": [[0.3, 7.78, 4.24], [9.81, 3.14, 8.99], [4.44, 7.92, 2.65], [2.17, 0.39, 0.52], [5.86, 10.34, 5.08], [9.55, 9.19, 0.8], [9.14, 6.81, 9.42], [2.4, 5.89, 7.16], [4.92, 8.97, 10.16], [6.67, 0.48, 1.58], [7.9, 3.81, 5.49], [11.0, 4.82, 2.07], [3.53, 2.7, 2.7], [10.73, 1.2, 5.49], [2.72, 2.47, 8.54], [3.17, 5.81, 11.22], [8.16, 7.75, 3.96], [2.51, 10.71, 5.03]]}}, "density": {"method": "The volume that VASP's r²SCAN+rVV10 gave after the learned potential's quench.", "known_error": "It was 4% from the measured density (root mean square) in 45 oxide glasses and dense films.", "g_per_cm3": 4.54}, "thermal_conductivity": {"method": "Calculated by the harmonic theory of Allen and Feldman, in r²SCAN+rVV10 without spin, by our plane-wave PAW DFT code. That relaxed the cell's atoms again at its volume, to 0.003 eV/Å, and found its force constants by perturbation theory, at 500 eV and Γ. They were interpolated to 4×4×4 wavevectors, with the long-ranged forces of the Born charges. A mode's diffusivity sums its couplings to the others by the heat flux, and we gave that sum's delta function a Gaussian's standard deviation of 1.2 meV, which is four spacings of the lower half of the modes. The modes have Bose–Einstein statistics, and the structure is frozen at every temperature. Anharmonicity, the long free paths of sound waves, any electrons' heat and a film's interfaces are left out.", "known_error": "It usually reads low, and it failed its check on films. For about 55 bulk oxide glasses at room temperature, it gave a median 0.8 of the measured value, and 0.65 to 1.1 for eight in ten. About a quarter of those were measured as diffusivities, which we multiplied by our own heat capacities. For 19 oxide and nitride films the median was 0.8 too, but that range was 0.5 to 1.6, and it predicted the changes between one laboratory's films no better than assuming none. In–Zn and In–Ga–Zn oxides read 0.45 to 0.75, and no oxide of Hf or Zr could be checked. Other temperatures are nearly unchecked, and the cold values can be much lower still, as Si₃N₄'s was at 100 K.", "at_300_k_w_per_m_k": 0.546, "along_x_y_and_z_at_300_k_w_per_m_k": [0.547, 0.547, 0.543], "by_temperature_w_per_m_k": {"100 K": 0.295, "150 K": 0.388, "200 K": 0.456, "250 K": 0.507, "300 K": 0.546, "400 K": 0.597, "500 K": 0.627, "600 K": 0.646}}, "dielectric_response": {"method": "Perturbation theory in r²SCAN+rVV10 by our DFT code, on a shifted 2×2×2 mesh, with the ions' part from the harmonic modes at Γ. One soft mode can dominate that part in a cell.", "known_error": "These weren't themselves checked against measurements. In 356 oxide cells both constants were a median 2% above those of a method in VASP, whose static constant erred by about 25% against measured oxides. That one was 1.6 to 1.8 times too high for five of nine films with much La or Zr, and only 0.4 to 0.6 of the four highest measured constants, those of Nb₂O₅, SrTa₂O₆, LaLuO₃ and a bismuth borate.", "electronic_dielectric_constant": 3.67, "static_dielectric_constant": 12.1, "mean_born_charges_e": {"Al": 3.14, "Nb": 5.41, "O": -1.97, "Te": 3.74}}, "run_times": ["r²SCAN+rVV10 relaxation, perturbation theory with a field and Allen–Feldman sums in our DFT code (97 atoms): 520 s on 16 vCPUs (AMD EPYC)."]}